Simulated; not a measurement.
{"formula": "Mg2ZrIr2", "space_group": "Cmmm", "property": "electric field gradients and quadrupole couplings", "method": {"name": "r²SCAN", "program": "dft", "known_error": "These runs use's own PAW data, which differ from the ground state's."}, "notes": ["The gradients are for atoms at rest. Vzz is the tensor's principal value of largest size. A coupling is the size of eQVzz/h, for the isotope's tabulated quadrupole moment Q (Stone, IAEA, INDC(NDS)-0833, 2021).", "Spin–orbit coupling is left out, which can move the gradients at and beside Ir. In our tests it moved some heavy elements' by next to nothing, and Bi's in Bi₂Se₃ by over half."], "caution": "Some of these results are doubtful; see the notes after them.", "values": {"sites": {"Mg": {"Vzz_1e21_V_per_m2": 0.83, "asymmetry": 0.81, "isotope": "25Mg", "quadrupole_coupling_size_MHz": 4.02, "highest_NQR_line_MHz": 1.1}, "Zr": {"Vzz_1e21_V_per_m2": 1.27, "asymmetry": 0.66, "isotope": "91Zr", "quadrupole_coupling_size_MHz": 5.39, "highest_NQR_line_MHz": 1.51}, "Ir": {"Vzz_1e21_V_per_m2": 3.17, "asymmetry": 0.47, "Vzz_axis": "along b", "isotope": "191Ir", "quadrupole_coupling_size_MHz": 62.6, "highest_NQR_line_MHz": 32.4}}}, "structure": {"cell": {"a": 3.155, "b": 18.831, "c": 3.133}, "sites": [["Mg", "4i", 0, 0.1742, 0], ["Zr", "2a", 0, 0, 0], ["Ir", "4j", 0, 0.411, 0.5]], "relaxed_in": "r²SCAN", "starting_structure": "a calculated one from the Alexandria database"}, "ground_state": {"method": "r²SCAN", "program": "dft", "energy_above_hull_meV_per_atom": 103, "magnetic_order": "none"}, "notes_on_the_results": {"notes": ["At Ir, a coarser mesh of k-points changes the gradient by 8%.", "By Löwdin's projections in the DFT code, Ir's d orbitals hold 8.30 electrons, and dxy + dx²−y² − (dxz + dyz)/2 − dz² is −0.19, with z along the axis of Vzz. These counts move charge from anions to cations, so they compare only between sites with like neighbours, and to about 0.03 electron. A positive imbalance makes Vzz more positive, but uneven p orbitals, which aren't counted, often outweigh it.", "The gradient at Ir is less sure than the known error says.", "At Mg and Zr, a coarser mesh of k-points may change the gradient by up to a quarter, or by 0.04 × 10²¹ V/m² where it is small.", "Where the asymmetry is near 1, Vzz's sign and axis say little."]}, "run_times": {"this_property": ["r²SCAN single point with electric field gradients (5 atoms, 4,104 k-points): 1.7 min on 4 vCPUs (Intel Xeon).", "r²SCAN single point with electric field gradients on a coarser k-mesh as a check (5 atoms, 2,080 k-points): 30 s on 4 vCPUs (Intel Xeon).", "r²SCAN single point (5 atoms, 960 k-points): 9 s on 4 vCPUs (AMD EPYC).", "Together these used 9.5 vCPU-minutes."]}}